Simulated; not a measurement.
{"defect": "a vacancy of O", "passivant": "F", "place": "0.4 Å into the amorphous HfSiO₄ from interface 1, the upper (001) face of Si under HfSiO₄", "stack": "HfSiO₄ on Si(001)", "series": ["the passivants of one O vacancy (at O110, a vacancy of O) in a stack of HfSiO₄ on Si(001), by the passivant"], "model": "The clean cell has 234 atoms and is 10.9 × 10.9 Å in the plane. It repeats 17 Å of Si and 16 Å of amorphous HfSiO₄, with no vacuum. The cell is a periodic stack of 17 Å of Si(001), at its own r²SCAN lattice in the plane, and 16 Å of amorphous HfSiO₄, of about 5.5 g/cm³. The channel's two faces have 24 Si–O and 4 Si–H bonds, and 2 Si–Si between their own atoms. The film has just enough oxygen to close every shell. The learned potentials NEP89 and PET-MAD melted the film and cooled it over about 160 ps, with restraints that kept the faces' chosen bonds, the layers and a small dipole, and kept it from crystallising. It was chosen from several such quenches for a clean gap and a weak field in the channel, in r²SCAN. r²SCAN made and undid 24 defects in it, to let it settle, and relaxed its atoms and its period. A real interface has many local structures, and this is only one model.", "method": "Plane-wave PAW DFT in our DFT code, with waves that fade out about a cutoff of 510 eV and end at 561, the one k-point (¼, ¼, ¼) and 0.01 eV of Gaussian smearing. The meta-GGA r²SCAN and the screened hybrid HSE06 each relaxed all the atoms, at a fixed lattice. The learned potential PET-MAD, which knows no charge, relaxed 42 starts of the bare defect and 46 with the passivant, and proposed their forms. Rough neutral single points, and then the relaxed states' orbitals, suggested which charges could be stable with the Fermi level between about -1.6 and 2.7 eV on HSE06's scale below. No charge past ±4 was tried, nor past ±2 in a cell that differs from the clean one only by an O atom or an added H. r²SCAN relaxed the likeliest forms, and any that were built by rule, with the charge +2, +1 or 0 when bare and +1, 0 or −1 with the passivant. In each charge that the bare defect or the passivated one held, it also relaxed any new form among the lowest two that another learned potential found from those forms and 32 or more distortions. For the bare and the passivated defect that search had two rounds, whose starts and forms are counted together, repeats included. The second had more and other distortions, and handed up to twice as many forms to r²SCAN. HSE06 relaxed the lowest of them, and further starts. Each charge's lowest state was then solved again with a free spin and a search for lower electronic states. A charge counts only if it stays at the defect, and its periodic images are removed by this study's own solution of Komsa and Pasquarello's model for layered dielectrics. The single points are only of the charges that HSE06 holds. So small a cell can't show a shallow level. A layer's band edges are calculated apart, in the same functional on a k-mesh, and lined up by the potential at its inner atoms. They are the bulk material's, and lack a thin layer's confinement, though a monolayer's are those of the lone sheet. A crystal's have r²SCAN's shift from spin–orbit coupling, which nothing else has, and a glass's lie in the tails of its bands. No energy has vibrations or temperature.", "known_errors": "Against 10 measured activation energies of H₂'s reaction with dangling bonds and of the H's loss, with zero-point terms, HSE06 was 0.35 eV off on average (16% of their size). That missed our marks, but beat predicting no change between like cases. The others' mean misses were: HISS 0.36 eV (17%), r²SCAN 0.39 eV (18%). At the Si and Ge of a channel, its barriers counted from H₂ in the gas were on average 0.33 eV too low (21%), and its energies to free an H atom 0.48 eV too high (18%). Some of the measured barriers count from H₂ dissolved in the oxide, which could move that first error by 0.1 eV (6%) either way. Those are all in Si, SiGe, SiC or SiO₂, and no other material's, passivant's or step's energy was checked. r²SCAN's anharmonic X–H stretches were on average 2.6% from 12 measured ones, some of them on free surfaces. That failed our check, as it did no better between like cases than predicting no change. Against 10 measured levels of dangling bonds at Si and SiC under SiO₂, HSE06 was 0.58 eV off on average (28% of the gap). That failed our check, as it did no better between like cases than predicting no change. On Si its +1/0 levels were on average 0.31 eV too low (28%), and its 0/−1 levels 0.13 eV too high (12%). On SiC those of a C adatom over a second-layer C, which may not be the measured centre, were 2.01 eV too high (62%). Against 46 measured levels of main-group defects in bulk crystals, placed in the middle of such stacks' channels, HSE06 gave a value for 43, and was 0.13 eV off on average (7% of the gap). That missed our marks, but beat predicting no change between like cases. Against 24 measured levels of transition metals placed likewise, HSE06 was 0.18 eV off on average (13% of the gap). That passed our check. Against 9 measured levels in insulators, which are less surely assigned, HSE06 gave a value for 7, and was 0.54 eV off on average (8% of the insulator's calculated gap), mostly too low. That missed our marks, but beat predicting no change between like cases. Against 36 measured valence offsets at insulators, HSE06 was 0.73 eV off on average (36% of their size), mostly too low. That missed our marks, but beat predicting no change between like cases. HSE06's isotropic hyperfine couplings were a median of 22% from 9 measured ones. That missed our marks, but beat predicting no change between like cases. A 4×4 k-mesh moved r²SCAN's formation energies of seven defects by up to 0.03 eV (about 1%) in a stack on Si that is 12 Å wide, and a Si vacancy's by 0.18 eV (about 5%) in one of 11 Å. The search for forms had one round unless the method says two, and it can miss a lower one, above all in a glass. After one round, a harder search put some charge over 0.1 eV lower in r²SCAN in 18 of 70 random defects, by 0.55 eV on average (19% of those formation energies) and up to 1.3. After two, a third round did so in 8 of 50 others, by 0.47 eV on average (23% of those formation energies) and up to 1.0. A state with fewer than two unpaired electrons had our DFT code's light search for lower electronic states, and its standard one lowered none of 180 such states. In 139 defects, VASP's r²SCAN levels on the same structures differed by 0.02 eV on average (0.8% of the first layer's HSE06 gap). In 73 cases drawn at random, a wider search from another seed found a passivated form over 0.1 eV lower in r²SCAN for 21, by up to 3.44 eV (74% of its binding energy). In 69 cases, VASP's r²SCAN binding energy on the same structures differed by 0.03 eV on average (0.5%).", "notes": ["The lone interstitial: In HSE06's charge −1 it brings the new bond Hf198–F235.", "Bare: No vacancy was annealed. An ionic glass can close up around an ionised one, so charge +2 may reach lower forms, which would raise its levels. In two bulk cells of amorphous IGZO, anneals gained 0.5 to 0.9 eV, though much of that may have been the glass's own ageing.", "Bare: The defect may have further levels in its own layer's wider gap, since a charge whose orbital lies in the bands of Si can't be kept on it here.", "Bare: At a level outside the gap of Si, one of the two charges would in time give its carrier to those bands. It stays at the defect here, since this thin cell's gap is wider or its own atoms hold it.", "With the passivant: None of the other charges that were tried gave HSE06 a deep level in that range. This cell can't show a shallow level.", "With the passivant: The defect may have further levels in its own layer's wider gap, since a charge whose orbital lies in the bands of Si can't be kept on it here."], "conventions": "Edges, levels and orbitals count from each functional's own valence edge of Si, where that layer comes nearest to the bare defect, though a lone interstitial inside that layer counts from the edge at its own place. A built-in field makes that edge vary with depth, which moves any energy that changes the charge. A binding energy is what it takes to remove the passivant, and a reaction energy is negative where passivation gives energy off. An energy at an edge or at mid-gap has the Fermi level there in Si, and each defect in its lowest held charge. Atoms keep their numbers in the clean stack, added ones follow those, and z runs across the layers. Each near atom is at its periodic image nearest the defect, so a bond may cross the cell's edge. An IAO charge is an atom's charge in our DFT code's intrinsic atomic orbitals.", "band_edges_eV": {"HSE06": {"Si": {"valence": 0.0, "conduction": 1.13}, "amorphous HfSiO₄": {"valence": -2.77, "conduction": 3.13}}, "HISS": {"Si": {"valence": 0.0, "conduction": 1.41}, "amorphous HfSiO₄": {"valence": -3.17, "conduction": 3.57}}, "TASK": {"Si": {"valence": 0.0, "conduction": 1.0}, "amorphous HfSiO₄": {"valence": -2.51, "conduction": 3.2}}, "r²SCAN": {"Si": {"valence": 0.0, "conduction": 0.76}, "amorphous HfSiO₄": {"valence": -2.22, "conduction": 2.53}}, "G₀W₀ from HSE06, in the bulk crystal, on HSE06's scale, with no like correction to the defect's levels": {"known_error": "G₀W₀'s edges aren't shown to be better than the hybrids'. It has no vertex terms or vibrations, its gap of Si is 1.41 eV, or 26% over the 1.12 measured at room temperature, and a start from r²SCAN made seven crystals' gaps 6 to 15% narrower.", "Si": {"valence": -0.55, "conduction": 0.86}}}, "binding_energy_eV": {"against a free F atom": {"with both in charge +1": {"HSE06": 5.9, "HISS": 6.11}, "at the valence edge": {"HSE06": 5.86, "HISS": 6.0, "r²SCAN": 5.8}, "at mid-gap": {"HSE06": 5.3, "HISS": 5.55, "r²SCAN": 5.42}, "at the conduction edge": {"HSE06": 4.74, "HISS": 4.85, "r²SCAN": 5.04}}, "against interstitial F, as found at one place 6.8 Å into the amorphous HfSiO₄": {"at the valence edge, where HSE06 gives that the charge −1": {"HSE06": 1.65, "r²SCAN": 1.04}, "at mid-gap, where HSE06 gives that the charge −1": {"HSE06": 0.52, "r²SCAN": 0.28}, "at the conduction edge, where HSE06 gives that the charge −1": {"HSE06": -0.61, "r²SCAN": -0.48}}}, "reaction_energy_at_mid-gap_eV": {"exchanging atoms with F₂ molecules": {"HSE06": -4.52, "HISS": -4.91, "r²SCAN": -4.56}, "from HF, giving off 1/2 H₂": {"HSE06": -1.62, "HISS": -1.86, "r²SCAN": -1.75}}, "effect on the gap of Si": {"bare, it is neutral across the gap; with the passivant, it has the charge +1 across the gap, as a fixed charge or an ionised donor": ["HSE06", "r²SCAN"], "bare, it has a deep level in the gap; with the passivant, it has the charge +1 across the gap, as a fixed charge or an ionised donor": ["HISS"]}, "lowest_held_charges_as_the_Fermi_level_rises_through_that_gap": {"bare": {"HSE06": ["0"], "HISS": ["+2", "+1", "0"], "TASK": ["0"], "r²SCAN": ["0"]}, "passivated": {"HSE06": ["+1"], "HISS": ["+1"], "r²SCAN": ["+1"]}}, "charge_transition_levels_eV": {"bare": {"+2/+1, which are never the lowest together in HSE06": {"HSE06": -0.03, "HISS": 0.1, "TASK": -0.41}, "+2/0": {"HSE06": -0.04, "HISS": 0.13, "TASK": -0.4, "r²SCAN": -0.31}, "+1/0, which are never the lowest together in HSE06": {"HSE06": -0.04, "HISS": 0.15, "TASK": -0.4}}, "passivated": "No deep level was found."}, "agreement_of_the_functionals": {"spread_of_the_binding_energy_at_mid-gap": "0.25 eV, or 5% of HSE06's binding energy", "all_give_the_reaction_with_the_elements_one_sign": true, "all_give_one_effect_on_the_gap": false}, "bare_at_mid-gap_in_HSE06": [{"charge": "0", "net_spin_moment_mu_B": 0, "atoms": [{"atom": "Si99", "bonds_angstrom": {"O106": 1.671, "Si89": 2.358, "Si96": 2.365, "Hf178": 2.792}, "bond_angles_degrees": [101.0, 102.2, 105.8, 108.1, 115.6, 122.4], "iao_charge": 0.31, "iao_charge_in_the_clean_stack": 1.07}, {"atom": "Hf178", "bonds_angstrom": {"O203": 1.926, "O111": 1.942, "O170": 2.138, "O171": 2.188, "O192": 2.765, "Si99": 2.792}, "iao_charge": 1.48, "iao_charge_in_the_clean_stack": 1.65}, {"atom": "O111", "bonds_angstrom": {"Si100": 1.616, "Hf178": 1.942}, "bond_angles_degrees": [178.4], "iao_charge": -0.81, "iao_charge_in_the_clean_stack": -0.84}, {"atom": "Hf196", "bonds_angstrom": {"O192": 1.93, "O209": 1.951, "O147": 2.075, "O220": 2.126, "O133": 2.216, "O105": 2.516}, "iao_charge": 1.65, "iao_charge_in_the_clean_stack": 1.66}], "distances_across_the_defect_angstrom": {"Si99–Hf178": 2.79}, "new_bonds_angstrom": {"Si99–Hf178": 2.79}, "broken_bonds_angstrom": {"O111–Hf196": 3.31}, "largest_move_of_a_host_atom_angstrom": {"within 5 Å": 0.78, "beyond": 0.3}, "included_correction_for_periodic_images_eV": -0.03}], "passivated_in_HSE06": [{"charge": "+1", "net_spin_moment_mu_B": 0, "atoms": [{"atom": "F235", "bonds_angstrom": {"Si99": 1.694, "Hf178": 2.133}, "bond_angles_degrees": [151.2], "iao_charge": -0.46}, {"atom": "O111", "bonds_angstrom": {"Si100": 1.618, "Hf178": 1.934}, "bond_angles_degrees": [176.5], "iao_charge": -0.81, "iao_charge_in_the_clean_stack": -0.84}, {"atom": "Hf196", "bonds_angstrom": {"O209": 1.943, "O192": 2.004, "O147": 2.029, "O220": 2.105, "O133": 2.212, "O105": 2.617}, "iao_charge": 1.67, "iao_charge_in_the_clean_stack": 1.66}], "new_bonds_angstrom": {"Si99–F235": 1.69, "Hf178–F235": 2.13}, "broken_bonds_angstrom": {"O111–Hf196": 3.29}, "largest_move_of_a_host_atom_angstrom": {"within 5 Å": 0.66, "beyond": 0.32}, "included_correction_for_periodic_images_eV": 0.01, "near_atoms_angstrom": {"F235": [0.0, 0.0, 0.0], "Si99": [-0.84, -0.58, -1.35], "Hf178": [0.33, 1.48, 1.5], "O106": [-1.86, -1.61, -0.65], "O171": [-1.34, 0.2, 2.17], "O111": [1.43, 2.14, 0.06], "O203": [1.67, 0.58, 2.52], "Si89": [0.8, -1.74, -2.46], "Si96": [-2.06, 1.12, -2.33], "O227": [-0.36, -2.41, 2.34], "Si162": [-1.42, -1.29, 2.91], "O109": [2.06, -2.77, 0.53], "O170": [-1.19, 2.87, 1.97], "Si100": [2.39, 2.76, -1.1], "Si98": [1.72, -3.32, -0.96], "O115": [-3.53, 1.84, 0.71], "Si102": [-2.88, -2.86, -1.05], "O192": [1.1, 3.5, 2.32], "O209": [3.8, 2.06, 2.05], "O105": [3.4, 3.87, -0.25], "Hf196": [3.07, 3.84, 2.34], "O220": [2.93, -5.01, 1.86], "O147": [2.91, 4.12, 4.35], "O133": [4.96, 4.91, 2.74]}}], "higher_forms_with_the_passivant": {"charge +1": {"r²SCAN": [{"eV_higher": 0.79, "net_spin_moment_mu_B": 0, "new_bonds_angstrom": {"Si96–O106": 1.72, "Si99–Si102": 2.45, "Si99–F235": 1.7, "O106–Hf178": 2.57, "Hf178–F235": 2.2}, "broken_bonds_angstrom": {"Si96–Si99": 2.91, "Si102–O106": 3.58, "O111–Hf196": 3.45}}, {"eV_higher": 1.6, "net_spin_moment_mu_B": 0, "new_bonds_angstrom": {"Si88–Si99": 2.47, "Si96–F235": 1.72, "Hf178–F235": 2.21}, "broken_bonds_angstrom": {"Si88–Si96": 3.2, "O111–Hf196": 3.28}}]}}, "charges_tried_and_not_held_with_the_passivant": {"HSE06": {"0": "an electron lay in the stack's own empty states, wholly or in part"}, "r²SCAN": {"0": "an electron lay in the stack's own empty states, wholly or in part", "−1": "an electron lay in the stack's own empty states, wholly or in part"}}, "run_times": ["r²SCAN relaxation in our DFT code, 16 runs (233 to 234 atoms): 97 to 562 s each on 16 vCPUs (AMD EPYC, Intel Xeon).", "search of the defect's forms with the learned potential PET-MAD, 6 runs (233 to 235 atoms): 206 to 486 s each on 16 vCPUs (AMD EPYC, Intel Xeon).", "r²SCAN single point with a search for lower states in our DFT code, 3 runs (233 to 234 atoms): 191 to 498 s each on 16 vCPUs (AMD EPYC).", "r²SCAN rough single points on the proposed forms in our DFT code, 12 runs (233 to 235 atoms): 43 to 287 s each on 16 vCPUs (AMD EPYC, Intel Xeon, Intel Xeon 6975P-C).", "relaxations with a learned potential, and not DFT, 8 runs (233 to 235 atoms): 3 to 11 s each on one shared H100.", "HSE06 relaxation in our DFT code, 3 runs (233 to 234 atoms): 419 to 582 s each on 16 vCPUs (AMD EPYC).", "HSE06 single point with a search for lower states in our DFT code (234 atoms): 46 s on one H200.", "HSE06 relaxation in our DFT code, 7 runs (233 to 235 atoms): 18 to 60 s each on one H100.", "HSE06 single point with a search for lower states in our DFT code, 5 runs (233 to 235 atoms): 48 to 51 s each on one H100.", "HISS single point with a search for lower states in our DFT code, 2 runs (233 atoms): 65 to 69 s each on one H200.", "HISS single point with a search for lower states in our DFT code, 3 runs (233 to 234 atoms): 67 to 94 s each on one H100.", "TASK single point with a search for lower states in our DFT code, 4 runs (233 to 234 atoms): 209 to 313 s each on 16 vCPUs (AMD EPYC).", "r²SCAN relaxation in our DFT code, 25 runs (234 to 235 atoms): 12 to 30 s each on one H100.", "r²SCAN single point with a search for lower states in our DFT code, 2 runs (234 to 235 atoms): 15 to 16 s each on one H100."]}